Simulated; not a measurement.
{"formula": "Sc2RhAu", "space_group": "P4/mmm", "property": "relaxed structure and formation energy", "method": {"name": "r²SCAN", "program": "our DFT code", "known_error": "On alloys and other crystals with few anions or none in our tests, it missed measured formation enthalpies by 0.05 eV per atom and volumes by 1.5% on average. Its competing phases and elements may have used any of our builds. Put on one zero, their energies agreed within 0.13 meV per atom in nine of ten, but about one magnetic run in fifty ended in another state."}, "notes": ["A learned potential took the relaxation's first steps, and DFT finished it. No distortion of lower symmetry was looked for, except any that an order of spins or orbitals brings, so the crystal may be unstable against one.", "The values with spin–orbit coupling rest on a further run, with no atom moved. All the others leave it out. In our tests on six compounds, our DFT code and VASP differed by 0.01 eV per atom on average in the coupling's effect on the formation energy.", "The hull is built from a list of measured and predicted phases of these elements, in the same method. Most of those were relaxed by a learned potential and then loosely by DFT, which in a few left the potential's cell as it was.", "In our tests the cohesive energies of 22 transition metals missed by 0.4 eV per atom on average, and a compound carries its elements' errors in proportion.", "The states at the Fermi level are averaged over about 0.1 eV.", "The formation energy is relative to hcp Sc (ferromagnetic in r²SCAN, unlike the real metal; the moments lower that metal by about 40 meV per Sc atom), fcc Rh and fcc Au.", "Our list of phases has no other structure of this formula, so none was compared."], "values": {"formation_energy_eV_per_atom": -0.904, "energy_above_hull_meV_per_atom": 63, "cohesive_energy_eV_per_atom": 5.13, "band_gap_eV": 0.0, "states_at_fermi_level_per_eV_per_atom": 0.57, "unenhanced_sommerfeld_coefficient_mJ_per_K2_per_mol_of_atoms": 1.35, "density_g_per_cm3": 8.99, "volume_Å3_per_atom": 18.0, "magnetic_order": "none", "formation_energy_with_spin_orbit_eV_per_atom": -0.924, "band_gap_with_spin_orbit_eV": 0.0, "states_at_fermi_level_with_spin_orbit_per_eV_per_atom": 0.53, "dimensions_of_bonding": 3, "is_polar": false, "nearest_neighbours_Å": {"Sc–Au": 2.86, "Sc–Rh": 2.86}, "neighbours": {"Sc": "4 Rh at 2.86 Å, 4 Au at 2.86 Å and 6 Sc (2 at 3.26 and 4 at 3.32 Å)", "Rh": "8 Sc at 2.86 Å, 2 Rh at 3.26 Å and 4 Au at 3.32 Å", "Au": "8 Sc at 2.86 Å, 2 Au at 3.26 Å and 4 Rh at 3.32 Å"}, "lowest_mixture_of_other_formulas": [{"formula": "ScRh", "space_group": "Pm-3m", "share_of_atoms": 0.5, "formation_energy_eV_per_atom": -1.075, "structure_is_from": "the Materials Project"}, {"formula": "ScAu", "space_group": "Cmcm", "share_of_atoms": 0.5, "formation_energy_eV_per_atom": -0.86, "structure_is_by_analogy": true}], "energy_above_that_mixture_meV_per_atom": 63}, "structure": {"cell": {"a": 4.697, "c": 3.263}, "sites": [["Sc", "2e", 0, 0.5, 0.5], ["Rh", "1a", 0, 0, 0], ["Au", "1c", 0.5, 0.5, 0]], "relaxed_in": "r²SCAN", "before_relaxation": {"source": "a calculated one from the Alexandria database", "space_group": "P4/mmm", "cell": {"a": 4.687, "c": 3.338}, "sites": [["Sc", "2e", 0, 0.5, 0.5], ["Rh", "1a", 0, 0, 0], ["Au", "1c", 0.5, 0.5, 0]]}}, "notes_on_the_results": {"notes": ["The ScAu in the mixture lies 5 meV per atom below a measured form, which is in space group Pm-3m (COD 1510291).", "No lower state came from starting with parallel or opposed spins."]}, "run_times": {"relaxation_and_ground_state": ["The learned potential PET-MAD, first guess at the structure, which DFT may not use (4 atoms): 17 s on 4 vCPUs (AMD EPYC).", "Our DFT code, r²SCAN single point, 10 runs: from 9 s (4 atoms, 175 k-points, spin-polarised) to 30 s (4 atoms, 432 k-points, spin-polarised, light settings) on 4 vCPUs (Intel Xeon), summing to 2.9 min.", "Our DFT code, r²SCAN relaxation (4 atoms, 504 k-points, 7 steps): 16 s on 4 vCPUs (Intel Xeon).", "Our DFT code, r²SCAN relaxation (4 atoms, 2,744 k-points, 6 steps): 15 s on 16 vCPUs (Intel Xeon).", "Our DFT code, r²SCAN single point with band energies (4 atoms, 588 k-points, bands at 284 k-points): 11 s on 4 vCPUs (Intel Xeon).", "Our DFT code, r²SCAN single point with density of states (4 atoms, 2,000 k-points): 16 s on 4 vCPUs (Intel Xeon).", "Our DFT code, r²SCAN+SOC single point with density of states (4 atoms, 2,000 k-points): 16 s on 16 vCPUs (Intel Xeon).", "Together these used 24 vCPU-minutes."]}}